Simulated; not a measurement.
{"formula": "Eu4Ir", "space_group": "I4_1/amd", "property": "plasma frequency and Fermi velocity", "method": {"name": "r²SCAN", "program": "The DFT code and BoltzTraP2 26.3.1", "known_error": "In our tests on 28 metals, its plasma frequencies missed the measured ones by 13% in the median and were mostly too high, most of all in the magnets Fe and FeSn, at 1.7 and 2.6 times the measured."}, "notes": ["BoltzTraP2 interpolated the bands from 405 irreducible k-points. The sums over the Fermi surface are at 300 K, without spin–orbit coupling. The plasma frequency is Drude's, unscreened. All electrons are taken to have one mean free path λ, which isn't calculated. Correlations that make electrons heavier are left out.", "These are the figures of the magnetic order that is given, and can change much with that order.", "The remaining notes are on the crystal's structure and ground state.", "r²SCAN puts Eu's filled 4f levels too high, which narrows the gap of a compound of divalent Eu or closes it, and its volume can be 5% too small.", "r²SCAN can choose the wrong magnetic order in a metal."], "caution": "The crystal's structure or ground state is in some doubt; see the notes after the results.", "values": {"plasma_frequency_eV": 1.86, "rms_fermi_velocity_1e5_m_per_s": 2.31, "resistivity_times_mean_free_path_1e-16_ohm_m2": 38.0, "lowest_plasma_frequency_eV": 1.83, "highest_plasma_frequency_eV": 1.87, "resistivity_times_mean_free_path_along_best_axis_1e-16_ohm_m2": 36.8, "resistivity_times_mean_free_path_along_worst_axis_1e-16_ohm_m2": 40.6, "spin_polarisation_of_current_percent": -19}, "structure": {"origin_choice": 2, "cell": {"a": 9.083, "c": 8.394}, "sites": [["Eu", "16h", 0, 0.0567, 0.197], ["Ir", "4a", 0, 0.75, 0.125]], "relaxed_in": "r²SCAN", "starting_structure": "a measured one from the Crystallography Open Database"}, "ground_state": {"method": "r²SCAN", "program": "dft", "energy_above_hull_meV_per_atom": 0, "magnetic_order": "ferromagnetic"}, "notes_on_the_results": {"notes": ["The plasma frequency is 1.87 eV in the ab plane and 1.83 along c, with a root mean square of 1.86.", "The resistivity times λ is 36.8 × 10⁻¹⁶ Ω m² in the ab plane and 40.6 along c, with a harmonic mean of 38.0.", "The mean plasma frequency is 1.18 eV for the majority spin and 1.43 eV for the minority spin, which add in squares. In these sums the two spins have 0.63 and 0.23 states per eV and atom, with root-mean-square velocities of 1.71 and 3.44 × 10⁵ m/s. With one relaxation time, the current's spin polarisation is 19%, in favour of the minority spin.", "The remaining notes are on the crystal's structure and ground state.", "Its volume ends 7% smaller than in the measured structure from which it began, which is beyond the usual error.", "Spin–orbit coupling takes the ground state's density of states at the Fermi level from 0.90 to 1.35 per eV per atom. So large a change may come from a sharp peak, and is then unreliable."]}, "run_times": {"this_property": ["r²SCAN single point with band energies, 11 runs (10 atoms, 256 k-points, spin-polarised): from 37 s (bands at 66 k-points) to 81 s (bands at 163 k-points) on 16 vCPUs (AMD EPYC), summing to 11 min.", "BoltzTraP2, band interpolation and Boltzmann transport, 4 runs (10 atoms): from 9 s (50 bands, 30 irreducible k-points) to 12 s (50 bands, 66 irreducible k-points) on 4 vCPUs (AMD EPYC), summing to 41 s.", "Together these used 2.9 vCPU-hours."]}}